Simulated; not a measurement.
{"formula": "Sc2TaCo3", "space_group": "Cmmm", "property": "magnetocrystalline anisotropy and orbital moments", "method": {"name": "r²SCAN with spin–orbit coupling, in the projected form, by second variation, summed by tetrahedra", "program": "dft", "known_error": "On 20 ferromagnetic metals in our tests, given their measured structures and orders, it had the measured easy direction for 16 and the anisotropy constant within a factor of two for 10, but another order can reverse its sign. r²SCAN has no unique form for spins that can tilt. On 60 random magnets with small cells, in the DFT code but with smearing, older PAW data and coarser k-meshes, the spin–orbit part in its multicollinear form, which we trust less, differed from the projected form's by a median of 21%, and had the other sign for 6. In the projected form, second variation came within 10% of self-consistent runs for 56 of the 58 of those that had both."}, "notes": ["With so heavy an element, second variation can be a third off a self-consistent result.", "The anisotropy is for 0 K, and includes the dipolar energy. We haven't tested the orbital moments against measurements.", "An element's sites are numbered as they come in the structure.", "The remaining notes are on the crystal's structure and ground state.", "r²SCAN can give a metal moments that are too large, or that the real one lacks, and can choose the wrong order."], "caution": "Some of these results are doubtful; see the notes after them.", "values": {"anisotropy_constant_MJ_per_m3": 0.18, "anisotropy_energy_meV_per_magnetic_atom": 0.035, "easy_axis": "c", "hard_axis": "a", "direction_is_clear_of_the_k_point_error": false, "spin_magnetisation_T": 0.27, "orbital_moments_μB": {"spins along c": {"Sc": -0.012, "Ta": 0.032, "Co1": 0.054, "Co2": 0.052}, "spins along b": {"Sc": -0.012, "Ta": 0.008, "Co1": 0.076, "Co2": 0.04}}}, "structure": {"cell": {"a": 4.413, "b": 13.314, "c": 3.093}, "sites": [["Sc", "4i", 0, 0.3319, 0], ["Ta", "2a", 0, 0, 0], ["Co", "2c", 0.5, 0, 0.5], ["Co", "4j", 0, 0.155, 0.5]], "relaxed_in": "r²SCAN", "starting_structure": "a calculated one from the Alexandria database"}, "ground_state": {"method": "r²SCAN", "program": "dft", "energy_above_hull_meV_per_atom": 0, "magnetic_order": "ferromagnetic"}, "notes_on_the_results": {"notes": ["Spin–orbit coupling is added to the collinear state by second variation. In r²SCAN the spin moments within atomic spheres are Sc −0.26, Ta −0.22, Co1 1.36, Co2 1.28 μB.", "The easiest direction comes out as c. Spins along b cost 0.0345 meV per magnetic atom more, and along a, the hardest, 0.1996. The barrier between the first two is K = 0.183 MJ/m³, to within about 0.110 from the k-points and how they are summed. K is too near its error, so which direction is easier isn't settled.", "In meV per magnetic atom, the energy along b less that along c is made of +0.0291 from spin–orbit coupling in second variation with smearing, +0.0049 from removing the smearing and +0.0006 from the dipolar fields between the atoms (without a sample's shape). Half the change in each element's spin–orbit energy is Sc +0.0036, Ta +0.1047, Co −0.0371. That splits what two elements cause together equally between them, and would add up to the first part if second order were exact. Here the shares add up to +0.0712, which is far from it, so they are at best a rough guide to which element causes the anisotropy.", "Orbital moments are means over a site's atoms, projected on orthogonalised (Löwdin) atomic orbitals, in second variation, and positive where parallel to the atom's spin.", "The anisotropy field 2|K|/M would be 1.68 T and the hardness 1.75, but no field, magnetic hardness or energy product is given as a value, since K's sign isn't settled.", "The dipolar part is summed over the spin density of the run without spin–orbit coupling. It leaves out each atom's field on itself, taking an atom to be all the points that lie nearest to it.", "In its projected form, r²SCAN sees the spin density only along the direction that is being tested, so a tilt of the spins away from that direction has no exchange field.", "The finest k-mesh has 12,960 points. The directions' energies are summed on it by tetrahedra, which have no smearing but converge more slowly with the k-mesh. The density, the spin and orbital moments and the elements' shares have a Gaussian smearing of 0.1 eV. The PAW data and the cutoff, of 561 eV, are the defaults of the DFT code."]}, "run_times": {"this_property": ["r²SCAN single point (6 atoms, 480 k-points, spin-polarised): 22 s on 4 vCPUs (Intel Xeon).", "NumPy and SciPy, dipolar sum over the spin density: 3 s on 4 vCPUs (Intel Xeon).", "r²SCAN single point with force-theorem magnetic anisotropy, continued from the converged state, 2 runs (6 atoms, 480 k-points, spin-polarised): 2.9 min (3,840-point k-mesh for the non-self-consistent bands) and 5.3 min (12,960-point k-mesh for the non-self-consistent bands) on 4 vCPUs (Intel Xeon).", "Together these used 34 vCPU-minutes."]}}